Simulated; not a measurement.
{"formula": "CdO2", "space_group": "Pa-3", "property": "refractive index and optical absorption", "method": {"name": "r²SCAN by independent particles, moved to HSE06's gap, without excitons, local fields, phonons or spin–orbit coupling", "program": "dft", "known_error": "In our tests on 54 crystals with direct gaps over 1.2 eV, it missed the refractive index measured below the gap by 3% on average, while Abbe numbers were about a quarter too high, and absorption near the edge was often only half the measured."}, "notes": ["The onsets share the error of HSE06's gap. In our tests on 31 oxides and halides of Zn, Cd, Ga, In, Ge, Sn or Sb, HSE06's gap was nearly always narrower than the measured one, by 0.55 eV on average.", "Coordinates of k are in the reciprocal axes of the conventional cell.", "The remaining notes are on the crystal's structure and ground state.", "The gap of an oxide of Zn, Cd, In or tetravalent Sn in r²SCAN is often half the real one."], "values": {"refractive_index_at_long_wavelengths": 1.9, "electronic_permittivity": 3.6, "refractive_index_at_589_nm": 1.95, "abbe_number": 22, "onset_of_direct_absorption_at_1_per_μm_eV": 3.24, "onset_above_band_gap_eV": 0.08, "onset_of_direct_absorption_at_10_per_μm_eV": 4.93, "direct_absorption_at_589_nm_per_μm": 0, "efficiency_of_an_ideal_solar_cell_0.5_μm_thick_by_direct_absorption_percent": 2.5}, "structure": {"cell": {"a": 5.314}, "sites": [["Cd", "4a", 0, 0, 0], ["O", "8c", 0.4193, 0.4193, 0.4193]], "relaxed_in": "r²SCAN", "starting_structure": "a calculated one from the Materials Project"}, "ground_state": {"method": "r²SCAN", "program": "dft", "energy_above_hull_meV_per_atom": 177, "magnetic_order": "none"}, "notes_on_the_results": {"notes": ["Every transition is moved up by 1.25 eV, which makes the least direct gap 3.19 eV, as in HSE06. The band gap in HSE06 is 3.15 eV, and without phonons nothing is absorbed between the two.", "The transition across r²SCAN's least direct gap, at a point near k = (0.17, 0, 0), is forbidden or nearly so: its Kane energy 2|p|²/m is under 0.01 eV. No transition at that point up to 3.0 eV higher has a mean Kane energy of 1 eV.", "Up to 10 eV, the mean ε₂, smoothed by 0.1 eV, has 5 peaks, of which the lowest in energy and the most prominent are 0.90 at 3.6 eV, 1.2 at 5.4 eV, 3.7 at 7.7 eV and 3.9 at 9.8 eV.", "Sunlight (AM1.5G) offers 1.2 mA/cm² above the band gap of 3.15 eV, of which a film 500 nm thick on a mirror, with no reflection at its front, absorbs 1.0. With only the radiative loss of a perfect absorber with that gap, a film's efficiency would be 2.5%."]}, "run_times": {"this_property": ["HSE06 single point with band energies (12 atoms, 54 k-points, bands at 3 k-points): 10 s on 16 vCPUs (AMD EPYC).", "r²SCAN single point with independent-particle optics, 2 runs (12 atoms, 108 k-points): 6 s (1 k-point for the optics, 18 empty bands) and 69 s (34 empty bands, k·p interpolation between the k-points) on 4 vCPUs (AMD EPYC).", "Together these used 7.7 vCPU-minutes."]}}